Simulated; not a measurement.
{"formula": "KMnAs2O7", "space_group": "P-1", "property": "relaxed structure and formation energy", "method": {"name": "r²SCAN+U (U = 1.7 eV on Mn)", "program": "dft", "known_error": "On oxides and halides with a U in our tests, it missed measured formation enthalpies by 0.03 eV per atom and volumes by 1% on average. Its competing phases and elements may have used any of our builds. Put on one zero, their energies agreed within 0.13 meV per atom in nine of ten, but about one magnetic run in fifty ended in another state."}, "notes": ["A learned potential took the relaxation's first steps, and DFT finished it. No distortion of lower symmetry was looked for, except any that an order of spins or orbitals brings, so the crystal may be unstable against one.", "The hull is built from a list of measured and predicted phases of these elements, in the same method. Most of those were relaxed by a learned potential and then loosely by DFT, which in a few left the potential's cell as it was.", "The energies of the metals with a U, and of O₂, F₂ and Cl₂, each have a shift that is fitted to measured formation enthalpies.", "A label such as K1 counts that element's sites, in the structure's order.", "The formation energy is relative to bcc K, Mn's fitted energy, black As (not its usual form) and O₂'s fitted energy.", "Our list of phases has no other structure of this formula, so none was compared.", "In our tests on oxides, the gap in r²SCAN with a U missed measured ones by 0.5 eV on average, and was about as often too wide as too narrow.", "r²SCAN+U can choose the wrong magnetic order, or give one to a crystal that really has none."], "caution": "Some of these results are doubtful; see the notes after them.", "values": {"formation_energy_eV_per_atom": -1.74, "energy_above_hull_meV_per_atom": 0, "band_gap_eV": 1.56, "gap_is_direct": false, "least_direct_gap_eV": 1.77, "density_g_per_cm3": 3.75, "volume_Å3_per_atom": 14.34, "magnetic_order": "antiferromagnetic", "kind_of_order_is_decided_in_this_method": true, "net_moment_μB_per_formula_unit": 0.0, "dimensions_of_bonding": 3, "is_polar": false, "nearest_neighbours_Å": {"As–O": 1.64, "Mn–O": 1.92, "K–O": 2.74}, "neighbours": {"K1": "10 O at 2.79 to 3.29 Å", "K2": "8 O at 2.74 to 3.31 Å [4 more O at 3.80 to 3.87 Å]", "Mn": "6 O (4 at 1.92 to 1.94 and 2 at 2.20 to 2.22 Å) [MnO₆ octahedron, uneven bonds, angles 82 to 94°]", "As1 and As2": "4 O at 1.64 to 1.78 Å [AsO₄ tetrahedron, angles 101 to 119°]", "O1": "1 As at 1.68 Å, 1 Mn at 1.94 Å (As–O–Mn 129°) and 2 K at 2.79 and 3.29 Å", "O2 and O7": "1 As at 1.64 to 1.65 Å, 1 Mn at 2.20 to 2.22 Å (As–O–Mn 134 to 141°) and 1 K at 2.74 to 2.79 Å", "O3": "2 As at 1.77 and 1.78 Å (117° apart) and 1 K at 3.31 Å", "O4 and O6": "1 As at 1.67 to 1.69 Å, 1 Mn at 1.92 Å (As–O–Mn 127 to 139°) and 1 K at 2.89 to 2.90 Å", "O5": "1 As at 1.69 Å, 1 Mn at 1.93 Å (As–O–Mn 129°) and 2 K at 3.10 and 3.16 Å"}, "shortest_distances_of_other_pairs_Å": {"K–As": 3.52, "K–Mn": 3.76}, "lowest_mixture_of_other_formulas": [{"formula": "MnAsO4", "space_group": "P2_1/c", "share_of_atoms": 0.545, "formation_energy_eV_per_atom": -1.692, "structure_is_from": "the Materials Project"}, {"formula": "KAsO3", "space_group": "Pbcn", "share_of_atoms": 0.455, "formation_energy_eV_per_atom": -1.759, "structure_is_from": "the Materials Project"}], "energy_above_that_mixture_meV_per_atom": -17}, "structure": {"cell": {"a": 6.228, "b": 6.315, "c": 8.572, "alpha": 96.5, "beta": 102.39, "gamma": 103.5}, "sites": [["K", "1a", 0, 0, 0], ["K", "1b", 0, 0, 0.5], ["Mn", "2i", 0.3819, 0.693, 0.2251], ["As", "2i", 0.166, 0.4714, 0.8051], ["As", "2i", 0.4819, 0.2441, 0.3333], ["O", "2i", 0.0972, 0.6952, 0.2811], ["O", "2i", 0.2024, 0.6533, 0.9679], ["O", "2i", 0.2296, 0.6193, 0.6483], ["O", "2i", 0.3208, 0.3799, 0.2192], ["O", "2i", 0.3229, 0.2859, 0.8189], ["O", "2i", 0.429, 1.0016, 0.2116], ["O", "2i", 0.4355, 0.2332, 0.5149]], "relaxed_in": "r²SCAN+U (U = 1.7 eV on Mn)", "before_relaxation": {"source": "a guess, made by putting other elements into another crystal's structure, and relaxing or resizing it with learned potentials", "space_group": "P-1", "cell": {"a": 6.271, "b": 6.364, "c": 8.693, "alpha": 96.54, "beta": 102.66, "gamma": 103.21}, "sites": [["K", "1a", 0, 0, 0], ["K", "1b", 0, 0, 0.5], ["Mn", "2i", 0.3775, 0.6869, 0.2281], ["As", "2i", 0.1728, 0.4747, 0.8067], ["As", "2i", 0.4825, 0.24, 0.3336], ["O", "2i", 0.0918, 0.6874, 0.2781], ["O", "2i", 0.2162, 0.6492, 0.9732], ["O", "2i", 0.2309, 0.6345, 0.6569], ["O", "2i", 0.3216, 0.3762, 0.2202], ["O", "2i", 0.3264, 0.2861, 0.8099], ["O", "2i", 0.4169, 0.9924, 0.2168], ["O", "2i", 0.446, 0.241, 0.5167]]}}, "notes_on_the_results": {"notes": ["Through its 6 O, Mn shares corners with 6 As. Through its 4 O, each As shares corners with 3 Mn and 1 As (As–O–As 117°). That count leaves out K.", "Occupations of the d shells' natural orbitals, out of 1 for each spin, with U = 1.7 eV on Mn: Mn, majority 0.99 × 3, 0.98, 0.42 and minority 0.23, 0.13, 0.08, 0.06 × 2.", "The electrons with a U may settle in several states, and this is the lowest that a search found in this cell.", "The band gap is indirect, from the zone-boundary point k = (−0.5, 0.5, 0.5) to the zone-boundary point k = (0, 0, 0.5). The least direct gap lies at Γ. Here k is in the reciprocal axes of the conventional cell."]}, "run_times": {"relaxation_and_ground_state": ["The learned potential PET-OMat, first guess at the structure, which DFT may not use (22 atoms): 10 s on 4 vCPUs (Intel Xeon).", "r²SCAN+U single point, 24 runs (spin-polarised): from 7 s (44 atoms, 12 k-points, light settings) to 76 s (22 atoms, 120 k-points) on 16 vCPUs, summing to 7.8 min.", "r²SCAN+U single point, 2 runs (22 atoms, 18 k-points, spin-polarised, light settings): 30 to 60 s each on 4 vCPUs (Intel Xeon).", "r²SCAN+U search for the lowest filling of the orbitals, 2 runs (22 atoms, 12 k-points, spin-polarised, light settings): 64 s to 1.7 min each on 4 vCPUs (Intel Xeon).", "r²SCAN+U relaxation (22 atoms, 30 k-points, spin-polarised, 7 steps): 18 s on 16 vCPUs (AMD EPYC).", "r²SCAN+U single point with band energies, 3 runs (22 atoms, 120 k-points, spin-polarised): from 28 s (bands at 15 k-points) to 2.4 min (bands at 29 k-points) on 16 vCPUs, summing to 5.0 min.", "Together these used 3.8 vCPU-hours."]}}